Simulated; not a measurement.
{"material": "amorphous Dy₀.₉Zr₀.₁O₁.₅₅ on InSb", "family": "amorphous insulators on silicon, germanium and other cubic channels", "design": {"channel": "InSb", "host": "Dy", "guest": "Zr", "share": 0.1, "nitrogen": 0}, "what": "one cell of amorphous Dy₀.₉Zr₀.₁O₁.₅₅", "formula": "Dy34Zr4O59", "method": "Quenched from the melt with the learned potential PET-MAD, which also gave the vibrations, and relaxed with its cell in r²SCAN (our DFT code). The gap with vibrations is from one snapshot, so its difference from the gap at rest is noisy. A gap is at Γ. It passes over one filled level for every 20 anions, and up to as many empty ones that are spread over fewer than ten atoms. The optical permittivity is from r²SCAN in VASP.", "check_against_measurements": {"summary": "This method failed its check, against internal photoemission from one group on 12 channels and photoemission from seven groups on silicon. Between channels, a change in the insulator's conduction edge over the channel's valence edge was 0.68 eV off (root mean square), where 0.5 was allowed and predicting no change gives 0.70. A change of insulator was 0.69 eV off for electrons, against 0.64, and 0.87 for holes, against 0.92. Without silica, both were about twice as far off as predicting no change. Against internal photoemission, the conduction edges of insulators other than silica lay 0.5 eV too low on silicon, on average, and 0.5 eV too high on germanium. Barriers for holes were 0.7 eV too high on average, and Al₂O₃'s and HfO₂'s on silicon 0.9 to 2.3 eV too high. Nine of the alloy channels weren't compared, SiGe among them. The channel's gap, which the barrier for electrons subtracts, is unchecked, as are the density, the permittivity and the bonds.", "properties": {}}, "known_limit": "Where our DFT code holds a lanthanide's 4f shell in the core, it uses pslibrary's PAW files with an added f projector. That projector was set by agreement with VASP, so a repeat in VASP isn't wholly independent.", "caveats": ["The learned potential treated Dy as Y. DFT has Dy with its 4f shell in the core, so the edges leave out any 4f levels.", "By our own rule, a cell is partly crystallised if its cations' strongest Bragg peak is over half a perfect crystal's. Glassy ones have 0.15 to 0.4 of it, and some lie between.", "The hybrid's gaps of these glasses can miss those of real films by about 2 eV either way. Silica's is 9.9 eV against a measured 8.9 (Afanas'ev and Stesmans, 2000)."], "quench_ps": 14.1, "partly_crystallised": false, "density_g_cm3": 7.814, "optical_permittivity_zz": 3.821, "gap_ev": {"r2scan": 3.418, "hse06": 4.419, "dielectric_dependent_pbe0": 5.257, "dielectric_dependent_pbe0_with_vibrations": 4.853}, "cations": {"Dy": {"anions_around": 6.235, "median_bond_angstrom": 2.286}, "Zr": {"anions_around": 6.25, "median_bond_angstrom": 2.119}}, "largest_force_left_ev_angstrom": 0.063, "structure_from_learned_potential": {"lattice_angstrom": [[11.367, 0.0, 0.0], [0.0, 11.367, 0.0], [0.0, 0.0, 11.367]], "sites_fractional": [["O", 0.911, 0.7858, 0.6561], ["Dy", 0.247, 0.7586, 0.8265], ["O", 0.4357, 0.709, 0.5421], ["O", 0.801, 0.4926, 0.5074], ["Dy", 0.7553, 0.1216, 0.038], ["O", 0.1183, 0.9676, 0.4227], ["O", 0.4097, 0.1835, 0.7592], ["Dy", 0.5685, 0.6108, 0.4248], ["O", 0.6183, 0.4081, 0.3268], ["O", 0.3941, 0.9316, 0.6881], ["O", 0.5331, 0.4639, 0.5501], ["O", 0.8838, 0.0317, 0.5375], ["O", 0.8568, 0.9112, 0.314], ["O", 0.4944, 0.4591, 0.817], ["Dy", 0.4357, 0.35, 0.415], ["Dy", 0.3845, 0.6801, 0.1647], ["O", 0.9413, 0.2192, 0.9888], ["O", 0.6356, 0.0835, 0.1837], ["Dy", 0.2334, 0.2657, 0.6641], ["Zr", 0.1078, 0.5025, 0.7883], ["O", 0.1536, 0.847, 0.6526], ["O", 0.1988, 0.7229, 0.1748], ["Dy", 0.0542, 0.0155, 0.6283], ["Dy", 0.5585, 0.281, 0.8236], ["Dy", 0.2555, 0.9371, 0.1213], ["O", 0.9293, 0.0076, 0.7931], ["O", 0.8316, 0.9365, 0.0133], ["O", 0.3824, 0.3087, 0.996], ["O", 0.705, 0.7449, 0.7879], ["O", 0.4411, 0.6858, 0.7936], ["O", 0.9925, 0.4858, 0.9209], ["O", 0.8397, 0.2803, 0.6558], ["Dy", 0.2979, 0.8426, 0.5158], ["Dy", 0.8791, 0.8274, 0.8488], ["O", 0.4302, 0.8554, 0.2034], ["Zr", 0.3648, 0.467, 0.9365], ["Dy", 0.2512, 0.2527, 0.1283], ["O", 0.9437, 0.6936, 0.1885], ["O", 0.5648, 0.1875, 0.3964], ["Dy", 0.9757, 0.3257, 0.1598], ["Dy", 0.3827, 0.5432, 0.6515], ["O", 0.0878, 0.1934, 0.2526], ["O", 0.2779, 0.441, 0.5204], ["O", 0.3875, 0.9891, 0.4418], ["O", 0.2005, 0.6275, 0.6868], ["Dy", 0.6613, 0.5001, 0.15], ["Dy", 0.0232, 0.0465, 0.9801], ["O", 0.0493, 0.7517, 0.9016], ["O", 0.8484, 0.1731, 0.1997], ["O", 0.8406, 0.4504, 0.1926], ["Dy", 0.611, 0.6108, 0.8865], ["Dy", 0.49, 0.0187, 0.2827], ["Dy", 0.8729, 0.567, 0.3408], ["O", 0.2713, 0.4202, 0.7814], ["O", 0.3149, 0.8819, 0.9508], ["Dy", 0.5504, 0.8058, 0.6741], ["O", 0.3483, 0.2101, 0.5208], ["Dy", 0.786, 0.7959, 0.157], ["Dy", 0.0544, 0.815, 0.2982], ["O", 0.143, 0.4366, 0.1364], ["Dy", 0.2094, 0.5013, 0.3465], ["O", 0.6954, 0.6582, 0.2829], ["Dy", 0.3169, 0.0459, 0.8456], ["Dy", 0.8034, 0.86, 0.4963], ["O", 0.0279, 0.4571, 0.3808], ["Dy", 0.7978, 0.6082, 0.6602], ["Dy", 0.2263, 0.1357, 0.3879], ["Zr", 0.6911, 0.2425, 0.2677], ["Dy", 0.0699, 0.6173, 0.0546], ["Dy", 0.4818, 0.0873, 0.5876], ["Dy", 0.6913, 0.3386, 0.5281], ["O", 0.6496, 0.9655, 0.6096], ["O", 0.6788, 0.7172, 0.5455], ["O", 0.33, 0.0928, 0.2177], ["O", 0.7243, 0.1915, 0.8626], ["Dy", 0.9409, 0.0911, 0.3493], ["O", 0.9878, 0.5523, 0.6532], ["O", 0.4065, 0.5667, 0.313], ["Dy", 0.8762, 0.3417, 0.839], ["O", 0.1703, 0.1019, 0.7502], ["O", 0.2285, 0.5895, 0.935], ["O", 0.0561, 0.3459, 0.7262], ["O", 0.8212, 0.2526, 0.408], ["Dy", 0.9744, 0.3541, 0.538], ["O", 0.0915, 0.1957, 0.5245], ["O", 0.4828, 0.5601, 0.042], ["O", 0.0671, 0.9445, 0.1461], ["O", 0.7175, 0.6586, 0.0375], ["Zr", 0.0612, 0.7036, 0.5817], ["O", 0.2932, 0.3237, 0.3007], ["O", 0.1738, 0.706, 0.4373], ["Dy", 0.7735, 0.0998, 0.6878], ["O", 0.6647, 0.3073, 0.099], ["O", 0.613, 0.2155, 0.6515], ["O", 0.2071, 0.0968, 0.0042], ["O", 0.7391, 0.481, 0.8002], ["O", 0.9418, 0.7223, 0.442]]}, "structure_after_r2scan": {"lattice_angstrom": [[11.371, 0.119, 0.138], [0.119, 11.242, 0.12], [0.138, 0.12, 11.365]], "sites_fractional": [["O", 0.9053, 0.7881, 0.6556], ["Dy", 0.2487, 0.7572, 0.8231], ["O", 0.4333, 0.7112, 0.5403], ["O", 0.805, 0.4889, 0.5103], ["Dy", 0.7619, 0.117, 0.0389], ["O", 0.1208, 0.9715, 0.4152], ["O", 0.4013, 0.1826, 0.7573], ["Dy", 0.5678, 0.6136, 0.42], ["O", 0.6273, 0.4111, 0.326], ["O", 0.387, 0.9308, 0.6902], ["O", 0.5337, 0.4657, 0.5451], ["O", 0.8837, 0.0334, 0.5378], ["O", 0.8626, 0.9141, 0.3134], ["O", 0.5005, 0.4581, 0.811], ["Dy", 0.4354, 0.3563, 0.4122], ["Dy", 0.3797, 0.6794, 0.161], ["O", 0.9384, 0.2062, 0.9788], ["O", 0.6404, 0.0786, 0.186], ["Dy", 0.2302, 0.2677, 0.671], ["Zr", 0.1022, 0.5088, 0.7994], ["O", 0.1503, 0.8502, 0.653], ["O", 0.193, 0.6824, 0.1971], ["Dy", 0.0502, 0.0195, 0.6301], ["Dy", 0.5481, 0.2734, 0.8307], ["Dy", 0.2537, 0.9534, 0.1262], ["O", 0.9259, 0.9992, 0.7906], ["O", 0.8386, 0.933, 0.0101], ["O", 0.3943, 0.3116, 0.9901], ["O", 0.6977, 0.7497, 0.7826], ["O", 0.4352, 0.6828, 0.7952], ["O", 0.9961, 0.4612, 0.9383], ["O", 0.8396, 0.2759, 0.6561], ["Dy", 0.2934, 0.8465, 0.5138], ["Dy", 0.8712, 0.8154, 0.8519], ["O", 0.4172, 0.8559, 0.2094], ["Zr", 0.3704, 0.4746, 0.9325], ["Dy", 0.257, 0.2614, 0.1276], ["O", 0.9441, 0.6963, 0.1917], ["O", 0.5617, 0.1874, 0.3973], ["Dy", 0.9766, 0.321, 0.1363], ["Dy", 0.3813, 0.542, 0.6483], ["O", 0.0906, 0.1958, 0.2491], ["O", 0.2795, 0.4473, 0.5192], ["O", 0.385, 0.9964, 0.4439], ["O", 0.1992, 0.6278, 0.6879], ["Dy", 0.6727, 0.5051, 0.1483], ["Dy", 0.0318, 0.0411, 0.9594], ["O", 0.0369, 0.7117, 0.8819], ["O", 0.8527, 0.1728, 0.1966], ["O", 0.8562, 0.4601, 0.1842], ["Dy", 0.6151, 0.6112, 0.8863], ["Dy", 0.4894, 0.0167, 0.2838], ["Dy", 0.8753, 0.5664, 0.3415], ["O", 0.2685, 0.4232, 0.786], ["O", 0.2996, 0.8773, 0.9583], ["Dy", 0.5459, 0.8054, 0.6689], ["O", 0.3453, 0.2171, 0.5231], ["Dy", 0.7906, 0.8011, 0.1585], ["Dy", 0.0554, 0.8111, 0.2997], ["O", 0.1446, 0.4301, 0.1325], ["Dy", 0.209, 0.5119, 0.3422], ["O", 0.6982, 0.6608, 0.2785], ["Dy", 0.3137, 0.0421, 0.8468], ["Dy", 0.8032, 0.864, 0.4959], ["O", 0.0323, 0.4662, 0.3896], ["Dy", 0.7972, 0.6121, 0.6552], ["Dy", 0.2276, 0.1451, 0.3895], ["Zr", 0.6933, 0.2401, 0.2689], ["Dy", 0.0659, 0.6045, 0.0627], ["Dy", 0.4798, 0.092, 0.586], ["Dy", 0.6919, 0.337, 0.5278], ["O", 0.6457, 0.9666, 0.607], ["O", 0.6756, 0.7194, 0.5398], ["O", 0.3368, 0.1015, 0.2189], ["O", 0.7192, 0.1878, 0.8646], ["Dy", 0.9443, 0.0945, 0.3479], ["O", 0.9856, 0.5528, 0.6584], ["O", 0.4125, 0.567, 0.3101], ["Dy", 0.8741, 0.3377, 0.837], ["O", 0.157, 0.0967, 0.7686], ["O", 0.2307, 0.5941, 0.9426], ["O", 0.0542, 0.3503, 0.7312], ["O", 0.8171, 0.2485, 0.4049], ["Dy", 0.9777, 0.3627, 0.5468], ["O", 0.0951, 0.198, 0.534], ["O", 0.488, 0.5606, 0.0403], ["O", 0.0699, 0.9315, 0.1331], ["O", 0.7264, 0.6686, 0.0292], ["Zr", 0.0601, 0.7053, 0.5858], ["O", 0.2931, 0.3294, 0.3009], ["O", 0.1731, 0.7114, 0.4419], ["Dy", 0.769, 0.0958, 0.6902], ["O", 0.6772, 0.3122, 0.1008], ["O", 0.6097, 0.2151, 0.6555], ["O", 0.2111, 0.106, 0.0077], ["O", 0.7483, 0.4892, 0.8033], ["O", 0.9403, 0.7201, 0.4451]]}, "run_times": ["r²SCAN and HSE06 on the channel's crystal in our DFT code (8 atoms): 59 s on 16 vCPUs (AMD EPYC).", "melt, quench and vibrations of the glass with PET-MAD, 6 runs (97 atoms): 783 to 2,592 s each on 4 vCPUs (AMD EPYC, Intel Xeon).", "r²SCAN relaxation of the glass in our DFT code, 6 runs (97 atoms): 137 to 662 s each on 16 vCPUs (AMD EPYC, Intel Xeon).", "levels of the glass in our DFT code, once with HSE06 and twice with dielectric-dependent PBE0, 6 runs (97 atoms): 318 to 1,573 s each on 16 vCPUs (Intel Xeon).", "melt and quench of the insulator on the channel with PET-MAD, 10 runs (271 atoms): 553 to 1,499 s each on 16 vCPUs (AMD EPYC, Intel Xeon).", "r²SCAN relaxation of the stack in our DFT code, 10 runs (271 atoms): 380 to 994 s each on 16 vCPUs (Intel Xeon)."]}